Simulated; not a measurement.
{"material": "amorphous Zr₈₂Al₁₂La₆ oxide", "family": "amorphous high-κ oxides", "design": {"base": "Zr", "second": "La", "second_percent": 6, "third": "Al", "third_percent": 12, "fourth": null, "fourth_percent": 0, "nitrogen": 0}, "nominal_atomic_percent": {"Al": 4.12, "La": 2.06, "O": 65.64, "Zr": 28.18}, "method": "One cell of this glass, which learned potentials quenched from the melt and DFT then relaxed. One cell's values scatter about the glass's. Springs kept the hot anions from pairing. So fast a quench leaves more disorder than a real glass has, and the composition may really crystallise or unmix. VASP then calculated the cells in r²SCAN+rVV10 at one k-point, without spin. A cell counts as relaxed if no force is over 0.15 eV/Å. A learned potential proposes how the ions follow a strain or a field, and directions in which it slides are pinned. That can leave one cell's modulus a fifth too high. The moduli are Voigt's averages, an upper bound. Neighbours are counted within 1.32 times the cation's usual distance to its three nearest anions, and their means are over the cations. The mean bond length averages each kind of bond's median. The formation energy is from the elements' crystals and molecules, whose runs had their own cutoff and k-meshes, with no correction. The electrons' responses are plain r²SCAN's. The spectrum is of independent electrons on a finer mesh, with the empty bands raised by HSE06's shift. Tauc's line is fitted where α is 30,000 to 200,000 per cm, and no gap is given where it ends well below the cells' lowest transitions. The index is at 633 nm, from ε∞ in a finite field, with that spectrum's dispersion.", "check_against_measurements": {"summary": "Against measurements on dense films and bulk glasses of oxides and oxynitrides, this method's mean error, and its root-mean-square error in a change, were: density 1% low and 5% (45 cases); Young's modulus 18% low and 21% (29 cases); index 1% high and 3% (34 cases); dielectric constant κ 3% low and 37% (76 cases); Tauc gap 13% low and 23% (31 cases, and 1 with no value). Over amorphous materials of all sorts, they were 1% high and 2% for 50 bond lengths, and 1% high and 13% for 53 coordination numbers. No formation energy or thermal conductivity was compared.", "properties": {"density": {"bar": "met", "least_change_taken_as_resolved": "12%"}, "Young's modulus": {"bar": "missed, with an error in a change of 21% (23% among films), against a bar of 11% and 64% for predicting no change", "least_change_taken_as_resolved": "26%"}, "refractive index": {"bar": "missed, with an error in a change of 4.1% among films, against a bar of 3.5% and 19% for predicting no change", "least_change_taken_as_resolved": "7%"}, "dielectric constant κ": {"bar": "missed, with an error in a change of 37% (45% among films), against a bar of 15% and 90% for predicting no change", "least_change_taken_as_resolved": "57%"}, "Tauc gap": {"bar": "missed, with an error in a change of 23%, against a bar of 9% and 39% for predicting no change", "least_change_taken_as_resolved": "26%"}, "mean bond length": {"bar": "missed, with an error in a change of 2.7% among films, against a bar of 2% and 22% for predicting no change", "least_change_taken_as_resolved": "4%"}, "mean coordination number": {"bar": "missed, with an error in a change of 13% (15% among films), against a bar of 10% and 69% for predicting no change", "least_change_taken_as_resolved": "17%"}}}, "known_limit": "In the comparison with measurements, five of nine films with much La or Zr had a calculated κ of 1.6 to 1.8 times the measured one, though two of LaLuO₃ had a third too little. So a rise in κ that comes from adding either may not be real.", "atoms_in_the_cell": {"Al": 4, "La": 2, "O": 65, "Zr": 28}, "density_g_per_cm3": 5.405, "youngs_modulus_gpa": 142.714, "mean_coordination": 6.471, "mean_bond_length_angstrom": 2.13, "formation_energy_ev_per_atom": -3.639, "static_dielectric_constant": 22.944, "refractive_index": 2.146, "tauc_gap_ev": 5.154, "bulk_modulus_gpa": 121.042, "shear_modulus_gpa": 54.743, "electronic_dielectric_constant": 4.457, "hse06_gap_between_levels_at_gamma_ev": 5.212, "failures": [], "structure_from_the_learned_potential": {"cubic_cell_side_angstrom": 10.713, "positions_angstrom": {"Al": [[4.299, 2.045, 2.36], [10.358, 4.106, 10.214], [5.851, 1.475, 8.166], [7.422, 2.108, 1.698]], "La": [[5.358, 8.294, 6.988], [0.007, 2.053, 2.361]], "O": [[6.471, 5.658, 2.819], [7.507, 1.487, 5.646], [6.835, 2.918, 8.423], [4.482, 3.206, 0.939], [4.658, 9.504, 8.98], [10.178, 5.087, 1.117], [7.155, 3.711, 0.914], [8.438, 4.683, 6.682], [4.735, 1.18, 6.837], [9.71, 1.361, 4.528], [10.416, 3.48, 5.855], [0.127, 10.606, 0.964], [1.143, 0.238, 3.288], [9.114, 6.196, 3.655], [4.698, 1.267, 9.51], [6.285, 10.356, 4.772], [8.588, 3.296, 3.06], [10.483, 6.771, 6.128], [4.468, 0.316, 1.493], [2.502, 1.854, 1.678], [9.292, 9.12, 2.971], [6.061, 6.314, 5.958], [6.772, 5.632, 8.992], [9.71, 1.03, 7.514], [3.834, 9.282, 5.413], [3.986, 0.821, 3.939], [2.916, 6.93, 6.205], [1.264, 3.995, 3.222], [2.305, 2.129, 8.362], [9.748, 8.235, 0.061], [4.641, 8.664, 0.848], [4.292, 4.435, 6.304], [1.333, 6.239, 8.233], [10.348, 8.733, 8.156], [3.301, 5.63, 3.824], [7.218, 0.958, 0.231], [6.792, 9.433, 2.273], [9.304, 10.574, 9.706], [9.442, 2.655, 0.134], [4.049, 4.098, 9.244], [10.369, 3.255, 8.546], [1.076, 7.043, 3.166], [6.117, 1.816, 2.886], [7.151, 8.794, 10.63], [1.654, 0.036, 6.897], [5.016, 6.244, 0.441], [8.587, 0.828, 2.272], [1.965, 1.99, 5.287], [2.467, 6.153, 0.459], [1.206, 8.734, 5.113], [1.324, 3.742, 0.06], [2.209, 0.413, 10.161], [1.899, 8.71, 0.514], [1.682, 4.252, 6.73], [2.202, 8.885, 8.704], [4.988, 7.662, 3.514], [2.98, 9.286, 3.062], [4.197, 6.847, 8.528], [7.128, 0.268, 8.29], [7.648, 8.157, 7.991], [9.63, 5.561, 9.233], [4.253, 3.273, 3.896], [6.524, 3.733, 5.172], [7.73, 6.447, 0.743], [9.02, 9.307, 5.586]], "Zr": [[10.121, 7.786, 4.254], [10.436, 5.08, 7.282], [1.272, 7.955, 7.08], [5.034, 9.795, 3.301], [3.436, 7.628, 10.28], [5.285, 5.279, 4.361], [8.625, 3.065, 5.102], [2.9, 2.579, 10.4], [8.321, 10.653, 4.186], [3.139, 0.156, 8.364], [8.361, 7.133, 9.625], [6.575, 4.74, 7.212], [8.387, 5.111, 2.161], [5.637, 10.326, 10.613], [2.286, 10.662, 4.872], [1.3, 5.5, 1.848], [6.151, 7.446, 1.621], [8.679, 9.873, 1.018], [2.197, 10.458, 1.589], [0.76, 2.063, 7.048], [5.666, 4.508, 10.507], [2.472, 3.869, 4.826], [2.881, 7.599, 4.245], [5.561, 1.784, 5.009], [8.742, 9.83, 7.55], [8.677, 1.761, 9.217], [0.482, 9.456, 9.964], [3.159, 5.265, 7.79]]}}, "structure_relaxed_by_dft": {"cubic_cell_side_angstrom": 10.693, "positions_angstrom": {"Al": [[4.29, 2.048, 2.36], [10.364, 4.121, 10.21], [5.816, 1.496, 8.175], [7.433, 2.113, 1.734]], "La": [[5.395, 8.332, 6.933], [0.024, 2.051, 2.362]], "O": [[6.448, 5.619, 2.778], [7.469, 1.452, 5.636], [6.776, 2.948, 8.471], [4.489, 3.207, 0.939], [4.662, 9.48, 8.967], [10.199, 5.081, 1.139], [7.162, 3.695, 0.9], [8.414, 4.638, 6.695], [4.71, 1.175, 6.843], [9.686, 1.348, 4.549], [10.405, 3.498, 5.82], [0.133, 10.577, 0.961], [1.149, 0.234, 3.272], [9.059, 6.14, 3.695], [4.671, 1.272, 9.511], [6.248, 10.276, 4.795], [8.526, 3.259, 3.048], [10.434, 6.766, 6.136], [4.48, 0.331, 1.496], [2.509, 1.851, 1.663], [9.274, 9.081, 2.964], [6.056, 6.31, 5.929], [6.795, 5.639, 8.972], [9.616, 1.103, 7.467], [3.766, 9.255, 5.457], [3.973, 0.81, 3.934], [2.83, 6.846, 6.143], [1.263, 3.967, 3.214], [2.284, 2.106, 8.355], [9.745, 8.21, 0.056], [4.653, 8.675, 0.871], [4.253, 4.448, 6.255], [1.33, 6.244, 8.227], [10.325, 8.738, 8.127], [3.285, 5.609, 3.733], [7.217, 0.984, 0.249], [6.803, 9.417, 2.274], [9.307, 10.585, 9.669], [9.461, 2.664, 0.168], [4.063, 4.084, 9.205], [10.345, 3.257, 8.55], [1.056, 7.004, 3.156], [6.11, 1.784, 2.904], [7.156, 8.788, 10.601], [1.595, 0.025, 6.896], [5.07, 6.268, 0.364], [8.585, 0.81, 2.282], [1.973, 1.987, 5.288], [2.529, 6.149, 0.427], [1.171, 8.719, 5.086], [1.359, 3.776, 0.042], [2.22, 0.397, 10.147], [1.916, 8.678, 0.513], [1.668, 4.214, 6.758], [2.213, 8.863, 8.675], [4.978, 7.631, 3.523], [2.98, 9.258, 3.058], [4.21, 6.851, 8.444], [7.081, 0.286, 8.324], [7.629, 8.186, 7.973], [9.633, 5.561, 9.238], [4.236, 3.258, 3.88], [6.496, 3.718, 5.18], [7.757, 6.459, 0.758], [8.991, 9.294, 5.58]], "Zr": [[10.081, 7.748, 4.262], [10.417, 5.071, 7.282], [1.259, 7.956, 7.054], [5.022, 9.771, 3.27], [3.482, 7.641, 10.23], [5.262, 5.286, 4.328], [8.604, 3.047, 5.101], [2.91, 2.567, 10.369], [8.278, 10.614, 4.179], [3.12, 0.147, 8.339], [8.331, 7.123, 9.59], [6.547, 4.748, 7.19], [8.389, 5.097, 2.149], [5.66, 10.321, 10.589], [2.262, 10.635, 4.873], [1.371, 5.471, 1.828], [6.148, 7.421, 1.623], [8.689, 9.832, 1.034], [2.202, 10.428, 1.575], [0.736, 2.067, 7.029], [5.685, 4.476, 10.464], [2.46, 3.871, 4.831], [2.846, 7.567, 4.221], [5.53, 1.775, 5.007], [8.733, 9.862, 7.548], [8.65, 1.793, 9.239], [0.486, 9.423, 9.953], [3.137, 5.268, 7.777]]}}, "run_times": ["melt and quench on the learned potential PET-MAD-S 1.6 (with VASP's single points, to correct its pressure), 6 runs (99 atoms): 7,143 to 8,344 s each on 4 vCPUs (AMD EPYC).", "r²SCAN+rVV10 relaxation in VASP, 6 runs (99 atoms): 379 to 724 s each on 16 vCPUs (AMD EPYC, Intel Xeon).", "r²SCAN response to a field in VASP, 4 runs (99 atoms): 2,127 to 3,763 s each on 16 vCPUs (AMD EPYC).", "r²SCAN+rVV10 force constants in VASP, 4 runs (99 atoms): 648 to 845 s each on 16 vCPUs (AMD EPYC, Intel Xeon).", "r²SCAN+rVV10 elastic constants in VASP, 6 runs (99 atoms): 832 to 1,613 s each on 16 vCPUs (AMD EPYC, Intel Xeon).", "HSE06 levels in VASP, 4 runs (99 atoms): 295 to 524 s each on 16 vCPUs (AMD EPYC, Intel Xeon).", "r²SCAN optical spectrum in VASP, 4 runs (99 atoms): 562 to 1,600 s each on 16 vCPUs (Intel Xeon)."]}